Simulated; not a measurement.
{"formula": "As2Se3", "space_group": "C2/m", "property": "a dopant's or impurity's charge states, levels and formation energy", "of": {"defect": "S on Se's site", "site": ["Se", "4i", 0.2728, 0, 0.3345]}, "series": ["Guests on Se's site in As2Se3 (C2/m)", "S on Se's site in different crystals"], "results": {"r²SCAN+rVV10": {"method": {"name": "r²SCAN+rVV10 supercell at one k-point, searched from several starting structures in PBEsol, corrected for its size, and set against HSE06's band edges, with the energies of the states that are stable or nearly so from a larger supercell of 100 atoms at four k-points", "program": "VASP 6.6.1 for the supercells and the alignment of the band edges, and our DFT code for the host's permittivities, gap in HSE06 and competing phases, with our own scripts for the search, the relaxations and the size correction", "known_error": "As it's run here, against 16 measured levels of s and p elements on a site (12 in Si or Ge), this method was 0.09 eV off on average, or 7% of the gap (34% at worst), where guessing mid-gap is 31% off. That passed our mark. It gave no value for 2 more. For impurities of all sorts it missed our pass mark in Ge, since it lacked over a fifth of the levels and it often mistook the change from one guest to another: 29 levels were 24% of the gap off on average, and mostly too high. The tests of the method as it's run here weren't blind: the calculation, and our rules for which values count, were refined after results on those cases had been seen, though nothing was fitted to them. Formation energies were checked only for 8 interstitial 3d metals in Si, and were 0.43 eV (16%) from measured ones on average, and mostly too low.", "formation_energies": "They are VASP's, all lowered by 0.01 eV, which is our DFT code's difference from it on single points at a charge of 0, each with its own elements. That is because VASP's PAW files here are lighter."}, "values": {"host_band_gap_in_HSE06_eV": 1.06, "stable_charges": [0, -2], "further_charges_may_be_stable": true, "transition_levels": [{"charges": "0/-2", "above_valence_band_eV": 0.88, "below_conduction_band_eV": 0.19}], "formation_energy_with_fermi_level_at_valence_band_top_eV": {"0": 0.14, "-2": 1.89}, "formation_energy_with_fermi_level_in_mid_gap_eV": 0.14, "growth_for_these_energies": {"favours_the_defect": "most", "chemical_potentials_from_elements_at_0_K_eV": {"S": -0.36, "Se": -0.2}, "in_equilibrium_with": ["solid As₈Se₉S₃ from our own calculations"]}}, "bader_charges": {"method": "Bader's partition of r²SCAN+rVV10's density in our DFT code, on VASP's structures and spins, in units of e. They are usually much smaller than formal charges.", "by_the_cell's_charge": {"0": {"guest": -0.63, "atom_that_it_replaces": -0.42, "nearest_neighbours": [{"element": "As", "count": 3, "mean_charge": 0.68, "in_the_perfect_crystal": 0.62}]}, "−2": {"guest": -0.7, "atom_that_it_replaces": -0.42, "nearest_neighbours": [{"element": "As", "count": 2, "mean_charge": 0.71, "in_the_perfect_crystal": 0.66}]}}}, "second_code": {"method": "Our DFT code repeated the stable states in r²SCAN+rVV10 as single points on VASP's structures and spins, with its own PAW files and its own energies of the elements. It then searched each for a lower electronic state, with the spin free and the atoms held. The structures, the band edges, any change in a larger supercell and any hydrogen-like estimate are taken from the first calculation, so those aren't checked.", "formation_energy_from_the_elements_in_mid_gap": {"VASP_eV": 0.0, "dft_eV": -0.02}, "search_by_charge": {"0": "It found no state more than 0.05 eV lower.", "−2": "It found no state more than 0.05 eV lower."}}}, "HSE06": {"method": {"name": "HSE06 supercell at one k-point, with the atoms relaxed from where r²SCAN+rVV10 left them after a search in PBEsol, and corrected for its size, with r²SCAN+rVV10's changes of energy in a larger supercell of 100 atoms at four k-points", "program": "Our DFT code, after the semilocal runs in VASP 6.6.1, with our own scripts for the search, the relaxations and the size correction", "known_error": "As it's run here, against 18 measured levels of s and p elements on a site (13 in Si or Ge), this method was 0.08 eV off on average, or 9% of the gap (36% at worst), and mostly too high, where guessing mid-gap is 32% off. That passed our mark. For impurities of all sorts it missed our pass mark in Ge, since it lacked over a fifth of the levels and it often mistook the change from one guest to another: 30 levels were 24% of the gap off on average, and mostly too high. The tests of the method as it's run here weren't blind: the calculation, and our rules for which values count, were refined after results on those cases had been seen, though nothing was fitted to them."}, "values": {"host_band_gap_eV": 1.02, "stable_charges": null, "transition_levels": [{"charges": "0/-2", "above_valence_band_eV": null, "below_conduction_band_eV": null}]}}, "DD-RSH-CAM": {"method": {"name": "DD-RSH-CAM supercell at one k-point, with the atoms relaxed from where r²SCAN+rVV10 left them after a search in PBEsol, and corrected for its size, with r²SCAN+rVV10's changes of energy in a larger supercell of 100 atoms at four k-points", "program": "Our DFT code, after the semilocal runs in VASP 6.6.1, with our own scripts for the search, the relaxations and the size correction", "known_error": "As it's run here, against 16 measured levels of s and p elements on a site (13 in Si or Ge), this method was 0.10 eV off on average, or 10% of the gap (42% at worst), and mostly too high, where guessing mid-gap is 31% off. That passed our mark. It gave no value for 2 more. For impurities of all sorts it missed our pass mark in Ge, since it lacked over a fifth of the levels and it often mistook the change from one guest to another: 30 levels were 23% of the gap off on average, and mostly too high. The tests of the method as it's run here weren't blind: the calculation, and our rules for which values count, were refined after results on those cases had been seen, though nothing was fitted to them."}, "values": {"host_band_gap_eV": 0.94, "stable_charges": null, "transition_levels": [{"charges": "0/-2", "above_valence_band_eV": null, "below_conduction_band_eV": null}]}}}, "formation_energy_from_the_elements_in_mid_gap": {"about": "The guest comes from its element at 0 K, and any atom that it replaces returns to its own, so no compound limits their chemical potentials. The Fermi level is in the middle of HSE06's gap, and each method has its own lowest charge there. The elements have r²SCAN's structures and magnetic orders in each method, but for weak moments and moves worth under 0.05 eV, and any change that r²SCAN found in a larger supercell is added in each. Unless it's noted otherwise, the r²SCAN and rev-vdW-DF2 values are VASP's, shifted by our DFT code's difference from it on single points in r²SCAN. The HSE06 value comes from the same code and supercells as its levels, with no dispersion forces. The rev-vdW-DF2 value comes from single points in VASP on r²SCAN's structures and spins, at each charge within 0.5 eV of the lowest in r²SCAN. HSE06's and rev-vdW-DF2's formation energies haven't been checked against measurements.", "r²SCAN+rVV10": {"program": "VASP, shifted towards our DFT code", "charge": 0, "energy_eV": -0.02}, "HSE06": {"no_value": "It isn't settled in this method."}, "rev-vdW-DF2": {"program": "VASP, shifted towards our DFT code", "charge": 0, "energy_eV": -0.06}, "agreement": {"on_the_sign": "too near zero to tell", "spread_eV": 0.04}}, "explaining_quantities": {"about": "These are for the first supercell, and the charges that came out stable, except those whose energy is only an estimate. Each functional relaxes from the last one's structure, and stops once it's predicted to gain under 8 meV more (16 in r²SCAN, after its first step), so distances may be a few hundredths of an Å off its own minimum, or still the last one's. One k-point can split bonds that should be equal, by as much as 6% for a soft centre in a narrow gap, and so a splitting of that size doesn't show a real distortion. A guest's move off its site may be false too. Orbitals are Kohn–Sham ones at the supercell's one k-point, which misses the band edges, and count from that functional's own valence-band top with no correction for the cell's charge, so they aren't transition levels. The nearest atoms needn't all be bonded.", "host_band_edges_on_r²SCAN+rVV10's_structure_with_the_mean_potentials_aligned": {"r²SCAN+rVV10": {"valence_band_top_eV": 0.0, "conduction_band_bottom_eV": 0.74}, "HSE06": {"valence_band_top_eV": -0.15, "conduction_band_bottom_eV": 0.91}}, "host_static_permittivity_in_r²SCAN_principal_values": [13.2, 77.5, 100.7], "r²SCAN+rVV10": {"moments_and_shares": "within VASP's atomic spheres", "nearest_atoms_of_the_replaced_atom_Å": {"As": [2.4, 2.76, 2.76]}, "by_charge": {"0": {"no_atom_moved_in_this_functional": true, "nearest_atoms_Å": {"As": [2.22, 2.67, 2.68]}, "guest_off_its_site_Å": 0.18, "largest_move_of_a_host_atom_Å": 0.05, "the_cell's_moment_μB": 0, "highest_filled_orbital": {"eV": -0.14, "percent_on_the_guest": 2}, "lowest_empty_orbital": {"eV": 1.02, "percent_on_the_guest": 0}}, "-2": {"nearest_atoms_Å": {"As": [2.32, 2.32, 3.13]}, "guest_off_its_site_Å": 0.28, "largest_move_of_a_host_atom_Å": 0.61, "the_cell's_moment_μB": 0, "highest_filled_orbital": {"eV": 0.09, "percent_on_the_guest": 5}, "lowest_empty_orbital": {"eV": 0.95, "percent_on_the_guest": 0}}}}, "HSE06": {"moments_and_shares": "Hirshfeld's and Voronoi's, in our DFT code", "nearest_atoms_of_the_replaced_atom_Å": {"As": [2.38, 2.76, 2.76]}, "by_charge": {"0": {"is_settled": false, "nearest_atoms_Å": {"As": [2.22, 2.66, 2.67]}, "guest_off_its_site_Å": 0.17, "largest_move_of_a_host_atom_Å": 0.05, "the_cell's_moment_μB": 0, "highest_filled_orbital": {"eV": -0.17, "percent_on_the_guest": 2}, "lowest_empty_orbital": {"eV": 1.37, "percent_on_the_guest": 0}}, "-2": {"is_settled": false, "nearest_atoms_Å": {"As": [2.3, 2.3, 3.17]}, "guest_off_its_site_Å": 0.32, "largest_move_of_a_host_atom_Å": 0.62, "the_cell's_moment_μB": 0, "highest_filled_orbital": {"eV": -0.01, "percent_on_the_guest": 4}, "lowest_empty_orbital": {"eV": 1.3, "percent_on_the_guest": 0}}}}, "DD-RSH-CAM": {"moments_and_shares": "Hirshfeld's and Voronoi's, in our DFT code", "nearest_atoms_of_the_replaced_atom_Å": {"As": [2.39, 2.76, 2.76]}, "by_charge": {"0": {"is_settled": false, "nearest_atoms_Å": {"As": [2.22, 2.66, 2.68]}, "guest_off_its_site_Å": 0.17, "largest_move_of_a_host_atom_Å": 0.05, "the_cell's_moment_μB": 0, "highest_filled_orbital": {"eV": -0.16, "percent_on_the_guest": 2}, "lowest_empty_orbital": {"eV": 1.27, "percent_on_the_guest": 0}}, "-2": {"is_settled": false, "nearest_atoms_Å": {"As": [2.31, 2.31, 3.15]}, "guest_off_its_site_Å": 0.32, "largest_move_of_a_host_atom_Å": 0.61, "the_cell's_moment_μB": 0, "highest_filled_orbital": {"eV": 0.03, "percent_on_the_guest": 4}, "lowest_empty_orbital": {"eV": 1.22, "percent_on_the_guest": 0}}}}}, "structure": {"host": {"relaxed_in": "r²SCAN+rVV10", "relaxed_by": "our DFT code", "cell": {"a": 13.681, "b": 3.733, "c": 9.505, "beta": 94.74}, "sites": [["As", "4i", 0.1153, 0, 0.4327], ["As", "4i", 0.2954, 0, 0.8623], ["Se", "4i", 0.131, 0, 0.966], ["Se", "4i", 0.2728, 0, 0.3345], ["Se", "4i", 0.4666, 0, 0.7111]], "starting_structure": "a measured one from the Crystallography Open Database"}, "defect_in_r²SCAN+rVV10": {"supercell_vectors_Å": [[-0.808, 0.0, 9.471], [6.841, -9.333, 0.016], [6.841, 9.333, 0.016]], "the_16_nearest_atoms_from_the_guest_by_charge_Å": {"0": [["As", -2.05, 0.0, 0.86], ["As", -0.59, -1.84, -1.84], ["As", -0.59, 1.84, -1.85], ["As", 1.55, 1.86, 2.24], ["As", 1.55, -1.87, 2.24], ["Se", -3.04, -1.89, -0.49], ["Se", -3.05, 1.89, -0.49], ["Se", -0.69, 1.86, 3.11], ["Se", -0.69, -1.86, 3.11], ["Se", 0.18, 3.72, 0.03], ["Se", 0.18, -3.72, 0.03], ["Se", -1.46, -0.01, -3.46], ["Se", 1.75, -1.85, -2.85], ["Se", 1.75, 1.85, -2.86], ["Se", 3.85, -0.01, -0.46], ["As", -2.06, 3.73, 0.89]], "-2": [["As", -0.71, 1.68, -1.44], ["As", -0.71, -1.68, -1.44], ["As", -2.84, 0.0, 1.32], ["As", 1.27, 1.85, 2.5], ["As", 1.27, -1.85, 2.5], ["Se", 1.56, 1.85, -2.63], ["Se", 1.56, -1.85, -2.63], ["Se", -1.68, 0.0, -3.16], ["Se", 0.02, 3.65, 0.36], ["Se", 0.03, -3.66, 0.35], ["Se", 3.74, 0.0, -0.17], ["Se", -3.28, -1.88, -0.2], ["Se", -3.28, 1.87, -0.2], ["Se", -0.95, -1.85, 3.39], ["Se", -0.95, 1.84, 3.39], ["As", 0.64, 0.0, -4.24]]}}}, "notes": {"on all the methods": ["Charges from +2 to −2 were calculated, in a supercell of 50 atoms whose images lie 9.5 Å apart. There, at one mean-value k-point, away from Γ, VASP relaxed 100 defect structures with PBEsol, and then, with r²SCAN+rVV10, the best at each charge that the defect held. A relaxation stops, often at its first step in the second functional, once it is predicted to gain under 4 meV more in the first or 8 meV in the second (16 after its first step), and that gain is counted. One that runs out of steps may have up to 50 meV left. The size correction (after Kumagai and Oba) uses a static permittivity of 13 to 101 by axis. Of the structures in PBEsol, 28 began from random distortions on the reported site, at charges of +2, 0 and −2, and eleven of these came to no usable end. Where PBEsol left other forms near the best there, the lowest few were relaxed in r²SCAN+rVV10 too. Last, three in PBEsol began from the best structure of a nearby charge. That stage found no clearly lower state that is counted. Each of three sites of Se had its own search through the charges. The numbers here are for the site Se2, on which the defect costs least in r²SCAN+rVV10, to within 0.1 eV, in mid-gap.", "The levels on the other sites are only for information, and are from r²SCAN+rVV10's energies in the first supercell, counted from HSE06's valence-band top. On Se1 it costs 0.06 eV more in mid-gap, and has no level in the gap. On Se3 it costs 0.10 eV more in mid-gap, and has no level in the gap.", "An electron that might trap itself beside it wasn't sought.", "Only the nearest neighbours are listed, so longer bonds may be left out.", "An element's sites are numbered in the order in which the structure lists them.", "Every value leaves out spin–orbit coupling, which in r²SCAN+rVV10 hardly changes the host's gap.", "The host was relaxed with its symmetry kept. On a coarser k-mesh that both codes took, VASP's gap with the supercell's PAW files differs from our DFT code's in HSE06 by −0.013 eV (−1.2%), and in DD-RSH-CAM by +0.009 eV (+0.9%).", "DD-RSH-CAM's share of exact exchange comes from the electronic permittivity in r²SCAN, and wasn't made self-consistent. Fitted to the screening in the random-phase approximation on r²SCAN's bands, its inverse range is 1.22 Å⁻¹.", "The search can still miss a lower structure. In 91 settled defects of a random sample, twelve further random starting structures at each charge that they held lowered the least energy at some Fermi level by over 0.1 eV in 11, in r²SCAN's first supercell. The median of those falls was 0.4 eV (17% of the gap), and the largest 1.9 eV. Counting unstable charges too, 27 of 424 states fell by over 0.1 eV. This record's values include no such further random structures.", "To scale any error here, 0.1 eV is 9.4% of this crystal's gap in HSE06. The tests and other runs of ours that the methods' notes cite mostly used earlier builds of the programs."], "on r²SCAN+rVV10": ["Aligned by the mean electrostatic potential, HSE06's valence-band top lies 0.15 eV below r²SCAN+rVV10's, and its conduction-band bottom 0.17 eV above r²SCAN+rVV10's, whose gap is 0.74 eV with the supercell's settings. Unless it is said below, a deep level stays put while those edges move, so its depth changes by that edge's shift.", "With r²SCAN+rVV10, VASP also relaxed the states that are stable or nearly so in a larger supercell, of 100 atoms whose images lie 13.7 Å apart, and corrected them likewise. That changed their energies by +0.02 eV at 0 and +0.02 eV at −2. In that cell they and the perfect crystal were last relaxed with four k-points in place of one, which by itself changed their energies by up to 0.05 eV. The results include those changes, while the structures are the first cell's. Any other charge takes the change of the nearest one that was repeated. Counting from the valence-band top, the first cell alone gave (0/−2) unsettled at 0.87 eV.", "The level (0/−2) is where those two charges cross, but the charge −1 may be stable between them, since its hole might trap itself in so polar a crystal, and no distortion that would trap it was calculated. The charge of 0 may not be stable at all, since the state at a charge of −1 may lie lower. No positive state was found to be stable in the gap (though the crossing (+2/0) lies only 0.18 eV inside the valence band).", "At a charge of 0, it has 3 As at 2.22 to 2.68 Å, where Se had 3 As at 2.42 to 2.75 Å. At a charge of −2, it has 2 As at 2.32 Å, where Se had 3 As at 2.42 to 2.75 Å (of which 1 As is now 3.13 Å away), and lies 0.3 Å off the site.", "At a charge of +2 it or the atoms near it can rearrange, but the best such structure that was found misses being stable by 0.36 eV where it comes nearest: it has 1 Se at 2.27 Å and 1 As at 2.32 Å, where Se had 3 As at 2.42 to 2.75 Å (of which 2 As are now 3.11 to 3.45 Å away), and lies 0.9 Å off the site.", "These further numbers aren't settled. With a calculated band mass of 0.57 free-electron masses, a hydrogen-like model would bind the hole at a charge of −1 by roughly 0.014 eV.", "With the Fermi level less than 0.11 eV below the conduction-band bottom its energy is below zero, so it would form until it had pushed the Fermi level back.", "The chemical potentials rest on energies at 0 K in r²SCAN+rVV10, by our DFT code, of the elements, the host and any competing phases, each relaxed within its symmetry and searched for lower magnetic states in small cells. Those phases were picked from lists of known and predicted crystals by earlier calculations and learned potentials' estimates, so one may have been missed. Unmeasured cells that seem to be only the host with a little of the guest weren't counted.", "The formation energy depends only on the difference between the two chemical potentials, and other pairs may give the same.", "The potentials depend on a compound of which our lists have no measured structure. If it isn't really so stable, the defect would usually cost less."], "on HSE06": ["Our DFT code then relaxed the perfect cell and three of the defect's structures in HSE06, on the same lattice but without dispersion forces. The perfect cell's atoms moved by up to 0.03 Å, which gained 0.09 eV, and the defect's structures were given the same moves beforehand. The valence-band top and the gap of 1.02 eV are HSE06's by our DFT code for the crystal's own cell, whose atoms were relaxed likewise, but on a k-mesh and with its symmetry kept. That narrowed the gap by 0.04 eV.", "At each structure's end our DFT code searched for a lower electronic state, with the net spin free. The atoms were held in that search, so it can miss a state that is lower only once they have moved. For the states that count it found none more than 0.03 eV lower.", "With r²SCAN+rVV10, VASP also relaxed the states that are stable or nearly so in a larger supercell, of 100 atoms whose images lie 13.7 Å apart, and corrected them likewise. That changed their energies by +0.02 eV at 0 and +0.02 eV at −2. In that cell they and the perfect crystal were last relaxed with four k-points in place of one, which by itself changed their energies by up to 0.05 eV. HSE06 wasn't run in that cell, and its energies at those charges are given the same changes. Any other charge takes the change of the nearest one that was repeated.", "As the Fermi level rises through the gap, the defect's charge seems to go from 0 to −2. (0/−2) isn't settled: at a charge of −1, its hole might trap itself in so polar a crystal, and no distortion that would trap it was calculated. Whatever that state's energy, the charges 0 and −2 cross 0.86 eV above the valence-band top and 0.16 eV below the conduction-band bottom. The charge of 0 may not be stable at all, since the state at a charge of −1 may lie lower. No positive state was found to be stable in the gap (though the crossing (+2/0) lies only 0.06 eV inside the valence band).", "Counting from the valence-band top, the study from r²SCAN+rVV10's energies, in HSE06's gap of 1.06 eV on r²SCAN's structure, has (0/−2) unsettled at 0.87 eV.", "At a charge of 0, it has 3 As at 2.22 to 2.67 Å, where Se had 3 As at 2.40 to 2.75 Å. At a charge of −2, it has 2 As at 2.30 Å, where Se had 3 As at 2.40 to 2.75 Å (of which 1 As is now 3.17 Å away), and lies 0.3 Å off the site.", "At a charge of +2 it can rearrange, but the best such structure that was found misses being stable by 0.11 eV where it comes nearest: it has 1 Se at 2.25 Å and 1 As at 2.30 Å, where Se had 3 As at 2.40 to 2.75 Å (of which 2 As are now 3.13 to 3.46 Å away), and lies 0.9 Å off the site, and one Se atom has moved 0.7 Å towards the defect's site.", "The defect's own relaxation in HSE06 gained 0.04 eV at +2, 0.01 eV at 0 and 0.03 eV at −2."], "on DD-RSH-CAM": ["Our DFT code then relaxed the perfect cell and three of the defect's structures in DD-RSH-CAM, on the same lattice but without dispersion forces. The perfect cell's atoms moved by up to 0.02 Å, which gained 0.05 eV, and the defect's structures were given the same moves beforehand. The valence-band top and the gap of 0.94 eV are DD-RSH-CAM's by our DFT code for the crystal's own cell, whose atoms were relaxed likewise, but on a k-mesh and with its symmetry kept. That narrowed the gap by 0.02 eV. DD-RSH-CAM's share of exact exchange falls from 100% at short range to 6% at long range, which is the inverse of the crystal's electronic permittivity, and is half way between at 0.4 Å.", "At each structure's end our DFT code searched for a lower electronic state, with the net spin free. The atoms were held in that search, so it can miss a state that is lower only once they have moved. For the states that count it found none more than 0.03 eV lower.", "With r²SCAN+rVV10, VASP also relaxed the states that are stable or nearly so in a larger supercell, of 100 atoms whose images lie 13.7 Å apart, and corrected them likewise. That changed their energies by +0.02 eV at 0 and +0.02 eV at −2. In that cell they and the perfect crystal were last relaxed with four k-points in place of one, which by itself changed their energies by up to 0.05 eV. DD-RSH-CAM wasn't run in that cell, and its energies at those charges are given the same changes. Any other charge takes the change of the nearest one that was repeated.", "As the Fermi level rises through the gap, the defect's charge seems to go from 0 to −2. (0/−2) isn't settled: at a charge of −1, its hole might trap itself in so polar a crystal, and no distortion that would trap it was calculated. Whatever that state's energy, the charges 0 and −2 cross 0.84 eV above the valence-band top and 0.10 eV below the conduction-band bottom. The charge of 0 may not be stable at all, since the state at a charge of −1 may lie lower. No positive state was found to be stable in the gap (though the crossing (+2/0) lies only 0.14 eV inside the valence band).", "Counting from the valence-band top, the study from r²SCAN+rVV10's energies, in HSE06's gap of 1.1 eV, has (0/−2) unsettled at 0.87 eV.", "At a charge of 0, it has 3 As at 2.22 to 2.68 Å, where Se had 3 As at 2.41 to 2.75 Å. At a charge of −2, it has 2 As at 2.31 Å, where Se had 3 As at 2.41 to 2.75 Å (of which 1 As is now 3.15 Å away), and lies 0.3 Å off the site.", "At a charge of +2 it can rearrange, but the best such structure that was found misses being stable by 0.27 eV where it comes nearest: it has 1 Se at 2.25 Å and 1 As at 2.31 Å, where Se had 3 As at 2.41 to 2.75 Å (of which 2 As are now 3.12 to 3.45 Å away), and lies 0.9 Å off the site, and one Se atom has moved 0.7 Å towards the defect's site.", "The defect's own relaxation in DD-RSH-CAM gained 0.03 eV at +2, 0.01 eV at 0 and 0.02 eV at −2."]}, "run_times": ["HSE06 single point, with a search for lower states, in our DFT code (50 atoms): 231 s on 8 vCPUs (AMD EPYC).", "HSE06 relaxation, with a search for lower states, in our DFT code, 4 runs (50 atoms): 121 to 806 s each on 8 vCPUs (AMD EPYC, Intel Xeon).", "HSE06 band edges of the host in our DFT code (10 atoms): 22 s on 16 vCPUs (AMD EPYC).", "HSE06 relaxation of the host's own cell in our DFT code (10 atoms): 69 s on 8 vCPUs (AMD EPYC).", "HSE06 band edges of the host in our DFT code (10 atoms): 39 s on 8 vCPUs (AMD EPYC).", "DD-RSH-CAM single point, with a search for lower states, in our DFT code (50 atoms): 186 s on 8 vCPUs (AMD EPYC).", "DD-RSH-CAM relaxation, with a search for lower states, in our DFT code, 4 runs (50 atoms): 165 to 785 s each on 8 vCPUs (AMD EPYC, Intel Xeon).", "DD-RSH-CAM band edges of the host in our DFT code (10 atoms): 30 s on 16 vCPUs (AMD EPYC).", "DD-RSH-CAM relaxation of the host's own cell in our DFT code (10 atoms): 66 s on 8 vCPUs (AMD EPYC).", "DD-RSH-CAM band edges of the host in our DFT code (10 atoms): 181 s on 8 vCPUs (Intel Xeon).", "HSE06 single point of a reference in our DFT code, 2 runs (3 to 32 atoms): 17 to 44 s each on 8 vCPUs (AMD EPYC).", "r²SCAN+rVV10 single point, with a search for lower states, in our DFT code, 3 runs (50 atoms): 43 to 74 s each on 8 vCPUs (AMD EPYC, Intel Xeon).", "r²SCAN+rVV10 single point of a reference in our DFT code, 2 runs (3 to 32 atoms): 3 to 9 s each on 8 vCPUs (AMD EPYC, Intel Xeon)."]}